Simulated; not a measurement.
{"formula": "Co2RuIr", "space_group": "I-4m2", "property": "Mössbauer parameters", "of": {"nucleus": "193Ir"}, "method": {"name": "r²SCAN", "program": "dft", "known_error": "These runs use the DFT code's usual PAW data, as the ground state did."}, "notes": ["The hyperfine field rests on the calculated magnetic order, leaves out its orbital and dipolar parts, which can be as large, and isn't given as a value. It has hardly been tested at this nucleus, and may be several times off.", "Spin–orbit coupling is left out, which can move the gradients at and beside Ir. In our tests it moved some heavy elements' by next to nothing, and Bi's in Bi₂Se₃ by over half.", "The gradients are those of the magnetic state, whose order, uneven filling of the orbitals or slight distortion can give a site a gradient or an asymmetry that the structure's symmetry forbids.", "The remaining notes are on the crystal's structure and ground state.", "r²SCAN puts the magnetic metals Cr, Fe and Co too low in energy beside many of their compounds, so one that has been made can seem unstable, most of all where that element is among its competing phases.", "r²SCAN can give a metal moments that are too large, or that the real one lacks, and can choose the wrong order."], "values": {"sites": {"Ir": {"isomer_shift_mm_per_s": 1.02, "quadrupole_splitting_mm_per_s": -0.43, "Vzz_1e21_V_per_m2": -2.78, "asymmetry": 0, "Vzz_axis": "along c", "contact_hyperfine_field_T": null}}}, "structure": {"cell": {"a": 3.66, "c": 7.452}, "sites": [["Co", "2a", 0, 0, 0], ["Co", "2c", 0, 0.5, 0.25], ["Ru", "2b", 0, 0, 0.5], ["Ir", "2d", 0, 0.5, 0.75]], "relaxed_in": "r²SCAN", "starting_structure": "a calculated one from the Alexandria database"}, "ground_state": {"method": "r²SCAN", "program": "dft", "energy_above_hull_meV_per_atom": 144, "magnetic_order": "ferromagnetic"}, "notes_on_the_results": {"notes": ["The parameters are for atoms at rest. Velocities are for the γ ray of 73 keV. The splitting has the sign of eQVzz, for the ground level's tabulated quadrupole moment Q of +751 mb (Stone, IAEA, INDC(NDS)-0833, 2021).", "At Ir the calculation gives a contact hyperfine field of −78.9 T, counted as positive along the crystal's net spin moment.", "By Löwdin's projections in the DFT code, Ir's d orbitals hold 7.97 electrons, and dxy + dx²−y² − (dxz + dyz)/2 − dz² is +0.07, with z along the axis of Vzz. These counts move charge from anions to cations, so they compare only between sites with like neighbours, and to about 0.03 electron. A positive imbalance makes Vzz more positive, but uneven p orbitals, which aren't counted, often outweigh it.", "The isomer shift is against Ir metal, from the density at the nucleus by a straight line that is fitted to the measured shifts of 7 sites. So few sites make the known error itself unsure, and five of them are complex ions, which we calculated in salts of our own choice."]}, "run_times": {"this_property": ["r²SCAN single point with electric field gradients (4 atoms, 21,296 k-points, spin-polarised): 3.6 min on 16 vCPUs (Intel Xeon).", "r²SCAN single point with electric field gradients on a coarser k-mesh as a check (4 atoms, 8,192 k-points, spin-polarised): 3.3 min on 4 vCPUs (Intel Xeon).", "r²SCAN single point (4 atoms, 4,800 k-points, spin-polarised): 3.2 min on 4 vCPUs (AMD EPYC).", "Together these used 83 vCPU-minutes."]}}